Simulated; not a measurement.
{"formula": "Sr3Pa2ZrN6", "space_group": "C2/m", "property": "electric field gradients and quadrupole couplings", "method": {"name": "r²SCAN", "program": "dft", "known_error": "In our tests on 74 crystals, 83 quadrupole couplings of various elements lay typically 10% from the measured ones, and within 25% four times in five, though small ones can be far off."}, "notes": ["The gradients are for atoms at rest. Vzz is the tensor's principal value of largest size. A coupling is the size of eQVzz/h, for the isotope's tabulated quadrupole moment Q (Stone, IAEA, INDC(NDS)-0833, 2021). A site's number counts its element's sites in the structure's order.", "Spin–orbit coupling is left out, which can move the gradients at and beside Pa. In our tests it moved some heavy elements' by next to nothing, and Bi's in Bi₂Se₃ by over half.", "The remaining notes are on the crystal's structure and ground state.", "Few compounds of Pa have been made, so a missing competing phase is likelier than usual.", "DFT can miss strong correlation in the 5f bands of protactinium, so the real states at the Fermi level may be quite different."], "caution": "Some of these results are doubtful; see the notes after them.", "values": {"sites": {"Sr1": {"Vzz_1e21_V_per_m2": -8.1, "asymmetry": 0.1, "isotope": "87Sr", "quadrupole_coupling_size_MHz": 59.7, "highest_NQR_line_MHz": 9.95}, "Sr2": {"Vzz_1e21_V_per_m2": -8.07, "asymmetry": 0.07, "isotope": "87Sr", "quadrupole_coupling_size_MHz": 59.5, "highest_NQR_line_MHz": 9.91}, "Pa": {"Vzz_1e21_V_per_m2": null}, "Zr": {"Vzz_1e21_V_per_m2": 4.74, "asymmetry": 0.05, "isotope": "91Zr", "quadrupole_coupling_size_MHz": 20.2, "highest_NQR_line_MHz": 6.05}, "N1": {"Vzz_1e21_V_per_m2": -1.2, "asymmetry": 0.86, "Vzz_axis": "along b", "isotope": "14N", "quadrupole_coupling_size_MHz": 0.593, "highest_NQR_line_MHz": 0.572}, "N2": {"Vzz_1e21_V_per_m2": -1.3, "asymmetry": 0.84, "Vzz_axis": "at 90° to its shortest bond (to Zr)", "isotope": "14N", "quadrupole_coupling_size_MHz": 0.642, "highest_NQR_line_MHz": 0.615}}}, "structure": {"cell": {"a": 6.098, "b": 10.561, "c": 6.292, "beta": 108.8}, "sites": [["Sr", "2a", 0, 0, 0], ["Sr", "4g", 0, 0.3364, 0], ["Pa", "4h", 0, 0.1669, 0.5], ["Zr", "2d", 0, 0.5, 0.5], ["N", "4i", 0.234, 0, 0.6975], ["N", "8j", 0.2313, 0.3343, 0.6971]], "relaxed_in": "r²SCAN", "starting_structure": "a calculated one from the Alexandria database"}, "ground_state": {"method": "r²SCAN", "program": "dft", "energy_above_hull_meV_per_atom": 34, "magnetic_order": "none"}, "notes_on_the_results": {"notes": ["In 10²¹ V/m², Vzz comes out as +52.9 (asymmetry 0.00) at Pa. That isn't given as a value, since the f shell may be partly filled, and this calculation can't be relied on for which of its orbitals are filled.", "By Löwdin's projections, N1's p orbital along the axis of Vzz holds 1.38 electrons, and the two across it 1.36 each on average; N2's p orbital along the axis of Vzz holds 1.38 electrons, and the two across it 1.35 each on average. These counts move charge from anions to cations, so they compare only between sites with like neighbours, and to about 0.03 electron. In our tests an imbalance of under 0.2 electron followed the gradient poorly.", "At Sr1, Sr2 and Zr, a coarser mesh of k-points may change the gradient by up to a quarter, or by 0.04 × 10²¹ V/m² where it is small.", "Where the asymmetry is near 1, Vzz's sign and axis say little."]}, "run_times": {"this_property": ["r²SCAN single point with electric field gradients, 2 runs (12 atoms): 50 s (8×8×8 k-mesh) and 72 s (972 k-points) on 16 vCPUs (Intel Xeon).", "r²SCAN single point (12 atoms, 8×8×8 k-mesh): 46 s on 16 vCPUs (Intel Xeon).", "Together these used 45 vCPU-minutes."]}}